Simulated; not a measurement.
{"formula": "Ni2PdZn8", "space_group": "Cmmm", "property": "relaxed structure and formation energy", "method": {"name": "r²SCAN", "program": "dft", "known_error": "On alloys and other crystals with few anions or none in our tests, it missed measured formation enthalpies by 0.05 eV per atom and volumes by 1.5% on average. Its competing phases and elements may have used any of our builds. Put on one zero, their energies agreed within 0.13 meV per atom in nine of ten, but about one magnetic run in fifty ended in another state."}, "notes": ["A learned potential took the relaxation's first steps, and DFT finished it. No distortion of lower symmetry was looked for, except any that an order of spins or orbitals brings, so the crystal may be unstable against one.", "The hull is built from a list of measured and predicted phases of these elements, in the same method. Most of those were relaxed by a learned potential and then loosely by DFT, which in a few left the potential's cell as it was.", "In our tests the cohesive energies of 22 transition metals missed by 0.4 eV per atom on average, and a compound carries its elements' errors in proportion.", "The states at the Fermi level are averaged over about 0.1 eV.", "A label such as Zn1 counts that element's sites, in the structure's order.", "The formation energy is relative to ferromagnetic fcc Ni, fcc Pd (ferromagnetic in r²SCAN, unlike the real metal; the moments lower that metal by about 10 meV per Pd atom) and hcp Zn.", "Our list of phases has no other structure of this formula, so none was compared."], "values": {"formation_energy_eV_per_atom": -0.203, "energy_above_hull_meV_per_atom": 69, "cohesive_energy_eV_per_atom": 2.49, "band_gap_eV": 0.0, "states_at_fermi_level_per_eV_per_atom": 0.36, "unenhanced_sommerfeld_coefficient_mJ_per_K2_per_mol_of_atoms": 0.86, "density_g_per_cm3": 8.23, "volume_Å3_per_atom": 13.71, "magnetic_order": "none", "dimensions_of_bonding": 3, "is_polar": false, "nearest_neighbours_Å": {"Ni–Zn": 2.34, "Zn–Zn": 2.48, "Pd–Zn": 2.51}, "neighbours": {"Ni": "10 Zn at 2.34 to 2.72 Å and 1 Ni at 2.39 Å", "Pd": "12 Zn (2 at 2.51, 2 at 2.58 and 8 at 2.75 Å) [cuboctahedron]", "Zn1": "7 Zn (1 at 2.48, 2 at 2.69 and 4 at 2.72 Å), 1 Pd at 2.58 Å and 4 Ni at 2.65 Å", "Zn2": "2 Ni at 2.34 Å, 1 Pd at 2.51 Å and 6 Zn (4 at 2.68 and 2 at 2.69 Å)", "Zn3": "2 Ni at 2.51 and 2.72 Å, 7 Zn at 2.54 to 2.72 Å and 2 Pd at 2.75 Å"}, "lowest_mixture_of_other_formulas": [{"formula": "Ni16Zn53", "space_group": "Cmce", "share_of_atoms": 0.509, "formation_energy_eV_per_atom": -0.201, "structure_is_from": "the Materials Project"}, {"formula": "PdZn3", "space_group": "I4/mmm", "share_of_atoms": 0.364, "formation_energy_eV_per_atom": -0.376, "structure_is_from": "the Materials Project"}, {"formula": "NiZn", "space_group": "P4/mmm", "share_of_atoms": 0.128, "formation_energy_eV_per_atom": -0.254, "structure_is_from": "the Materials Project"}], "energy_above_that_mixture_meV_per_atom": 69}, "structure": {"cell": {"a": 7.634, "b": 9.799, "c": 4.031}, "sites": [["Ni", "4i", 0, 0.1219, 0], ["Pd", "2c", 0.5, 0, 0.5], ["Zn", "4h", 0.1625, 0, 0.5], ["Zn", "4j", 0, 0.2441, 0.5], ["Zn", "8p", 0.1722, 0.3647, 0]], "relaxed_in": "r²SCAN", "before_relaxation": {"source": "a calculated one from the Alexandria database", "space_group": "Cmmm", "cell": {"a": 7.719, "b": 9.987, "c": 4.098}, "sites": [["Ni", "4i", 0, 0.1222, 0], ["Pd", "2c", 0.5, 0, 0.5], ["Zn", "4h", 0.1628, 0, 0.5], ["Zn", "4j", 0, 0.2443, 0.5], ["Zn", "8p", 0.1725, 0.3647, 0]]}}, "notes_on_the_results": {"notes": ["No lower state came from starting with parallel or opposed spins."]}, "run_times": {"relaxation_and_ground_state": ["The learned potential PET-OMat, first guess at the structure, which DFT may not use (11 atoms): 10 s on 4 vCPUs (Intel Xeon).", "r²SCAN single point, 9 runs (11 atoms): from 11 s (250 k-points, light settings) to 32 s (588 k-points) on 4 vCPUs (Intel Xeon), summing to 3.1 min.", "r²SCAN single point, 4 runs (22 atoms, spin-polarised, light settings): from 16 s (5×5×5 k-mesh) to 24 s (128 k-points) on 16 vCPUs (Intel Xeon), summing to 81 s.", "r²SCAN relaxation, 2 runs (11 atoms): 10 s (240 k-points, 5 steps) and 16 s (588 k-points, 4 steps) on 16 vCPUs (Intel Xeon).", "r²SCAN single point with band energies (11 atoms, 288 k-points, bands at 247 k-points): 11 s on 16 vCPUs (Intel Xeon).", "Together these used 44 vCPU-minutes."]}}